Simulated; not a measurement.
{"formula": "MnCuAl2", "space_group": "P4/mmm", "property": "orbital make-up of the electronic states", "method": {"name": "r²SCAN, with Löwdin's projections of the states", "program": "our DFT code", "known_error": "In our tests on 61 crystals, our DFT code and VASP agreed within 0.05 eV on a centre and 1 point on a share nine times in ten, but another choice of orbitals often changes a share by 10 to 60% of itself, and typically moves a centre by 0.1 eV, or by 0.3 for an early metal's d and 0.7 for a metal's p."}, "notes": ["Our DFT code projects the states on free atoms' orbitals, made orthogonal by Löwdin's method, and our own script averages over energy, so counts and shares are approximate.", "A shell's centre is the mean energy of the middle 80% of its filled states, over all its element's atoms, and its marks are the means around their 10% and 90% points. Its count includes its share of the bonds, so a formally empty shell has one too.", "Energies are from the Fermi level, and states are counted down to −12 eV, or −17 for Al 3p. A shell may have gaps between its marks, so its centre is a mean and needn't be a level. Weight in a distant band can pull a mark far out, and the centre too.", "Densities of states are of both spins, and are converged to about 5%, except beside narrow peaks and in dips. Those at the Fermi level are averaged over about 0.1 eV, so beside a steep edge they take in its tail.", "The rest of the states lies in shells that aren't named, such as most elements' outer s, or in no orbital, as between the atoms. Most metals' empty p shells aren't projected on, so their neighbours' counts and shares take in part of that weight.", "The remaining notes are on the crystal's structure and ground state.", "r²SCAN can give a metal moments that are too large, or that the real one lacks, and can choose the wrong order."], "values": {"filled_shells": {"Mn 3d": {"electrons_per_atom": 5.9, "centre_eV": -2.5, "lower_mark_eV": -4.5, "upper_mark_eV": -0.7}, "Cu 3d": {"electrons_per_atom": 9.7, "centre_eV": -3.85, "lower_mark_eV": -4.9, "upper_mark_eV": -2.6}, "Al 3p": {"electrons_per_atom": 2.5, "centre_eV": -4.1, "lower_mark_eV": -8.1, "upper_mark_eV": -0.9}}, "states_at_the_fermi_level_per_eV_per_atom": 0.34, "mean_states_per_eV_per_atom_in_ranges_from_the_fermi_level": {"−1.5 to 0 eV": 0.47, "−0.3 to 0 eV": 0.41, "0 to 0.3 eV": 0.34, "0 to 1.5 eV": 0.38}, "shares_at_the_fermi_level_percent": {"Mn 3d": 50, "Al 3p": 30, "Cu 3d": 6, "the rest": 14}, "states_at_the_fermi_level_per_eV_per_atom_of_its_element": {"Mn 3d": 0.69, "Cu 3d": 0.081, "Al 3p": 0.21}}, "structure": {"cell": {"a": 3.915, "c": 3.468}, "sites": [["Mn", "1a", 0, 0, 0], ["Cu", "1c", 0.5, 0.5, 0], ["Al", "2e", 0, 0.5, 0.5]], "relaxed_in": "r²SCAN", "starting_structure": "a calculated one from the Alexandria database"}, "ground_state": {"method": "r²SCAN", "program": "our DFT code", "energy_above_hull_meV_per_atom": 0, "magnetic_order": "ferromagnetic"}, "notes_on_the_results": {"notes": ["Within 1.5 eV of the Fermi level the density of states, per eV and atom and averaged over about 0.1 eV, is highest (0.68) at the upper end of that range. Within 1.5 eV of the Fermi level it is lowest (0.26) at +0.60 eV."]}, "run_times": {"this_property": ["Our DFT code, r²SCAN single point with density of states (4 atoms, 810 k-points, 5,491-point k-mesh for the density of states, spin-polarised): 37 s on 4 vCPUs (AMD EPYC)."]}}